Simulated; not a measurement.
{"formula": "NbW3Mo8", "space_group": "Cmmm", "property": "optical response and colour of a metal", "method": {"name": "r²SCAN", "program": "dft", "known_error": "In our tests on 21 metals, its reflectance near 633 nm missed the measured one by 4 percentage points in the median, but by 19 to 28 in copper, TiN and AuAl₂, and in an earlier test by 38 in VN."}, "notes": ["The spectrum is that of independent particles, without local fields or spin–orbit coupling. The free electrons' damping isn't calculated, but taken as 0.1 eV. The transitions between bands are smeared by 0.1 eV, and their lifetimes, which would smooth peaks and dips, are left out.", "A reflectance is a flat surface's at normal incidence, and the colour is that of its mirror reflection in daylight. They and ε are means over polarisations. The film is free-standing and has that mean ε, and the sunlight is AM1.5G. The sphere is far smaller than the wavelength, and a value for a range is a mean over photon energy.", "The lowest plasmon is taken as the first energy at which ε₁ rises through zero with an ε₂ under 2, or under 5 if that zero is sharp. The strongest peak of energy loss can lie far higher. Over 8 eV ε₁ often grazes zero, so the plasmon can be many eV wide, and another zero could have counted. Its energy hasn't been tested against measurement."], "values": {"unscreened_plasma_energy_of_free_electrons_eV": 7.5, "least_unscreened_plasma_energy_over_polarisations_eV": 7.27, "polarisation_of_plasmon_and_onset": "none, as they are those of the mean ε", "lowest_plasmon_eV": 10.98, "interband_onset_eV": null, "reflectance_percent": {"450 nm": 59, "550 nm": 58, "633 nm": 60, "650 nm": 61}, "permittivity_at_633_nm": {"ε1": -0.28, "ε2": 31}, "interband_ε2": {"0.5 eV": 25, "0.75 eV": 23, "1 eV": 23, "1.25 eV": 23, "1.5 eV": 28, "2 eV": 29, "3 eV": 23, "5 eV": 24}, "plasmonic_quality_−ε1/ε2_at_633_nm": 0.01, "colour_CIELAB": {"L*": 81, "a*": 2, "b*": -1, "C*": 2}, "sunlight_absorbed_by_an_opaque_piece_percent": 35, "daylight_through_a_10_nm_film_percent": 15, "width_of_hyperbolic_range_eV": 0.0, "absorption_of_a_small_sphere_in_water_um2_per_um3": {"400 to 700 nm": 9.5, "700 to 1350 nm": 4.4}, "mean_interband_ε2_from_800_to_2500_nm": 24}, "structure": {"cell": {"a": 4.473, "b": 9.504, "c": 8.964}, "sites": [["Nb", "2a", 0, 0, 0], ["W", "2d", 0, 0, 0.5], ["W", "4j", 0, 0.3332, 0.5], ["Mo", "4i", 0, 0.3315, 0], ["Mo", "4l", 0, 0.5, 0.2508], ["Mo", "8n", 0, 0.1673, 0.2522]], "relaxed_in": "r²SCAN", "starting_structure": "a calculated one from the Alexandria database"}, "ground_state": {"method": "r²SCAN", "program": "dft", "energy_above_hull_meV_per_atom": 11, "magnetic_order": "none"}, "notes_on_the_results": {"notes": ["The free electrons' plasma energy is 7.50 eV (7.5 along a, 7.7 along b and 7.3 along c). The mean ε₁ first rises through zero at 1.48 eV, but with an ε₂ of 29 that is too damped to count as a plasmon. The lowest zero that is sharp, or has little loss, is the plasmon at 10.98 eV.", "Up to 8 eV, the mean ε₂ of the transitions between bands has local peaks of 31 at 1.8 eV and 25 at 4.6 eV. It is already over 1 at 0.3 eV, the lowest energy that is looked at, so no onset is given. A clear window, in which it stays under 1 just above the plasmon, is looked for only where the plasmon lies under 5 eV.", "At 633 nm, by axis, ε is −0.82 + 30i along a, 0.21 + 31i along b and −0.23 + 30i along c.", "The absorption of a small sphere of it in water has no strong, clear peak between 0.5 and 5 eV, but rises to 22 μm² per μm³ by 5 eV. The sphere's plasmon needs ε₁ near −3.5 and a small ε₂.", "From 3.26 eV to 3.44 eV, ε₁ is negative for one polarisation and positive for another, and that is the widest of several such stretches. But to count as hyperbolic it has to be larger in size than ε₂ in both, and no such range is 0.05 eV wide. Within that stretch it comes nearest at 3.35 eV, where ε is −0.66 + 20i along a, −0.08 + 20i along b and 0.64 + 21i along c."]}, "run_times": {"this_property": ["r²SCAN single point with independent-particle optics (12 atoms, 320 k-points, 160-point k-mesh for the optics, 205 bands, k·p interpolation between the k-points): 4.5 min on 4 vCPUs (AMD EPYC)."]}}